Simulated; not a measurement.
{"formula": "Y12Ni6Zn", "space_group": "Im-3", "property": "magnetic ground state among collinear orders", "method": {"name": "r²SCAN", "program": "dft", "known_error": "On metals of V to Ni other than oxides and halides in our tests, it told rightly whether a magnet has a net moment or is an antiferromagnet in 82 of 96, made strong magnets' net moments 14% too large on average, and gave moments to 13 of 22 that have no magnetic order. Its competing phases and elements may have used any of our builds. Put on one zero, their energies agreed within 0.13 meV per atom in nine of ten, but about one magnetic run in fifty ended in another state."}, "notes": ["The moments are spins alone, and a site's is that within a sphere whose radius is about 0.4 of its atom's shortest bond."], "caution": "Some of these results are doubtful; see the notes after them.", "values": {"magnetic_order": "ferromagnetic", "kind_of_order_is_decided_in_this_method": false, "net_moment_μB_per_formula_unit": 1.81, "magnetisation_T": 0.047, "site_moments_μB": {"Y": 0.03, "Ni": 0.06}, "spin_polarisation_at_fermi_level_percent": -3, "list_of_orders": [{"order": "parallel spins", "energy_meV_per_magnetic_atom": 0}, {"order": "no moments", "energy_meV_per_magnetic_atom": 3.0}]}, "structure": {"cell": {"a": 9.677}, "sites": [["Y", "24g", 0, 0.1872, 0.3015], ["Ni", "12e", 0.1213, 0, 0.5], ["Zn", "2a", 0, 0, 0]], "relaxed_in": "r²SCAN", "starting_structure": "a calculated one from the Alexandria database"}, "ground_state": {"method": "r²SCAN", "program": "dft", "energy_above_hull_meV_per_atom": 16}, "notes_on_the_results": {"notes": ["By their coarse meshes of k-points, the list's energies can be several meV off.", "The polarisation is averaged over about 0.1 eV, and is negative since it favours the minority spin.", "The magnetic order is undecided, since the lowest states are too close to rank with confidence. One of them has no moments, and the values are for another. DFT often gives a metal weak moments that the real one lacks, so this one's may not be real.", "This is the lowest state found from eight collinear starts. The list's distances and energies, per Ni, are from rougher runs with fewer k-points, on the structure relaxed from parallel spins. With the full k-points, and relaxed only where that promised a gain, the best other state lies 2.3 meV per Ni higher. Most of the moment lies outside the spheres of the atoms that count as magnetic, so these energies aren't couplings between those atoms' spins."]}}